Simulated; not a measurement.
{"formula": "Sc3CrFe8", "space_group": "R3m", "property": "electric field gradients and quadrupole couplings", "method": {"name": "r²SCAN", "program": "dft", "known_error": "In our tests on 74 crystals, none a known magnet or with a U, 83 quadrupole couplings lay typically 10% from the measured ones, but small ones can be far off, and in four salts with nearly degenerate d orbitals Fe's Mössbauer splittings were mostly 1.6 to 3 times too large."}, "notes": ["The gradients are for atoms at rest. Vzz is the tensor's principal value of largest size. A coupling is the size of eQVzz/h, for the isotope's tabulated quadrupole moment Q (Stone, IAEA, INDC(NDS)-0833, 2021). A site's number counts its element's sites in the structure's order.", "The gradients are those of the magnetic state, whose order, uneven filling of the orbitals or slight distortion can give a site a gradient or an asymmetry that the structure's symmetry forbids. Where it makes a site's atoms differ, the largest is given. An NQR line leaves out the hyperfine field of that order, which would split it.", "The remaining notes are on the crystal's structure and ground state.", "r²SCAN puts the magnetic metals Cr, Fe and Co too low in energy beside many of their compounds, so one that has been made can seem unstable, most of all where that element is among its competing phases.", "r²SCAN can give a metal moments that are too large, or that the real one lacks, and can choose the wrong order."], "caution": "Some of these results are doubtful; see the notes after them.", "structure": {"cell": {"a": 4.949, "c": 24.188}, "sites": [["Sc", "3a", 0, 0, 0], ["Sc", "3a", 0, 0, 0.1255], ["Sc", "3a", 0, 0, 0.5019], ["Cr", "3a", 0, 0, 0.6259], ["Fe", "3a", 0, 0, 0.3136], ["Fe", "3a", 0, 0, 0.8138], ["Fe", "9b", 0.1663, 0.8337, 0.898], ["Fe", "9b", 0.1661, 0.8339, 0.396]], "relaxed_in": "r²SCAN", "starting_structure": "a calculated one from the Alexandria database"}, "values": {"sites": {"Sc1": {"Vzz_1e21_V_per_m2": 0.01}, "Sc2": {"Vzz_1e21_V_per_m2": 0.21, "asymmetry": 0.0, "Vzz_axis": "along c (towards a neighbouring Sc)", "isotope": "45Sc", "quadrupole_coupling_size_MHz": 1.14, "highest_NQR_line_MHz": 0.244}, "Sc3": {"Vzz_1e21_V_per_m2": -0.05, "asymmetry": 0.0, "Vzz_axis": "along c (towards a neighbouring Cr)", "isotope": "45Sc", "quadrupole_coupling_size_MHz": 0.263, "highest_NQR_line_MHz": 0.056}, "Cr": {"Vzz_1e21_V_per_m2": 0.26, "asymmetry": 0.0, "isotope": "53Cr", "quadrupole_coupling_size_MHz": 0.959, "highest_NQR_line_MHz": 0.479}, "Fe1": {"Vzz_1e21_V_per_m2": -8.14, "asymmetry": 0.0}, "Fe2": {"Vzz_1e21_V_per_m2": -6.41, "asymmetry": 0.0}, "Fe3": {"Vzz_1e21_V_per_m2": -8.05, "asymmetry": 0.1}, "Fe4": {"Vzz_1e21_V_per_m2": -7.08, "asymmetry": 0.25}}}, "ground_state": {"method": "r²SCAN", "program": "dft", "energy_above_hull_meV_per_atom": 39, "magnetic_order": "ferrimagnetic"}, "notes_on_the_results": {"notes": ["At Sc1, a coarser mesh of k-points changes the gradient by 74%.", "At Sc3, a coarser mesh of k-points changes the gradient by 11%.", "At Cr, Fe1, Fe2, Fe3 and Fe4, a coarser mesh of k-points may change the gradient by up to a quarter, or by 0.04 × 10²¹ V/m² where it is small.", "At Sc1 the asymmetry comes out as 0.00, with Vzz along c (towards a neighbouring Sc), and 45Sc's coupling and highest NQR line as 0.043 and 0.009 MHz. Only Vzz is given as a value, and it shows only that the gradient is near zero, since in a metal so small a one may be mostly the k-mesh's noise."]}, "run_times": {"this_property": ["r²SCAN single point with electric field gradients, 2 runs (12 atoms, spin-polarised): 41 s (500 k-points) and 94 s (1,323 k-points) on 16 vCPUs (AMD EPYC)."]}}